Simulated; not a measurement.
{"formula": "Cu2CdSiSeS3", "space_group": "Cm", "property": "point defect", "of": {"defect": "Mg on Cu's site"}, "method": {"name": "HSE06 supercell at one k-point, with the atoms held where r²SCAN left them after a search in PBEsol, and corrected for its size", "program": "VASP 6.6.1, with our DFT code for the band gap and the permittivities, and pydefect 0.10.1 for the correction"}, "notes": ["Charges from +1 to −1 were calculated, in a supercell of 48 atoms whose images lie 10.1 Å apart. There, at one mean-value k-point, away from Γ, VASP relaxed eleven defect structures with PBEsol, and then, with r²SCAN, the best at each charge that the defect held. A relaxation stops, often at its first step in the second functional, once it is predicted to gain under 4 meV more in the first or 8 meV in the second, and that gain is counted. One that runs out of steps may have up to 50 meV left. The size correction (after Kumagai and Oba) uses a static permittivity of 9.2 to 10.3 by axis.", "Only the nearest neighbours are listed, so longer bonds may be left out.", "A shallow level's depth isn't the hybrid's own, since the model takes its mass and permittivity from the study in r²SCAN.", "The remaining notes are on the crystal's structure and ground state.", "r²SCAN puts Cu's and Ag's filled d levels too high, so such a compound's gap is typically 0.6 to 1.1 eV too narrow, and can close."], "caution": "Some of these results are doubtful; see the notes after them.", "values": {"host_band_gap_eV": 2.09, "stable_charges": [1, 0], "transition_levels": [{"charges": "+1/0", "above_valence_band_eV": 2.06, "below_conduction_band_eV": 0.03, "kind": "shallow donor"}]}, "structure": {"cell": {"a": 7.823, "b": 7.805, "c": 6.473, "beta": 126.49}, "sites": [["Cu", "4b", 0, 0.2357, 0], ["Cd", "2a", 0.4908, 0, 0.4784], ["Si", "2a", 0.9813, 0, 0.4806], ["Se", "2a", 0.3443, 0, 0.7537], ["S", "2a", 0.8945, 0, 0.7394], ["S", "4b", 0.3595, 0.2823, 0.2265]], "relaxed_in": "r²SCAN", "starting_structure": "a calculated one from the Open Quantum Materials Database"}, "ground_state": {"method": "r²SCAN", "program": "our DFT code", "energy_above_hull_meV_per_atom": 14, "magnetic_order": "none"}, "notes_on_the_results": {"notes": ["VASP then ran HSE06 on three of the defect's structures and on the perfect cell, with the atoms held. Those are the states that were stable in r²SCAN or might become so, and the hybrid hasn't tested any other charge. The valence-band top is the perfect cell's highest level, moved by r²SCAN's step from its k-point to the true top, and the gap of 2.1 eV is HSE06's by our DFT code.", "As the Fermi level rises through the gap, the defect's charge goes from +1 to 0. (+1/0) is shallow: no deeper state of its electron was found, and a hydrogen-like model with a calculated band mass of 0.21 free-electron masses binds it by roughly 0.029 eV. No negative state was found to be stable in the gap (though the crossing (+1/−1) lies only 0.29 eV inside the conduction band).", "Counting from the valence-band top, the study from r²SCAN's energies, in the same gap, has (+1/0) shallow, about 0.029 eV from the conduction-band bottom by a hydrogen-like model.", "At a charge of +1, it has 3 S at 2.42 Å and 1 Se at 2.51 Å, where Cu had 3 S at 2.30 Å and 1 Se at 2.44 Å.", "In HSE06 some of the charge is in a band at a charge of 0, so that state is left out.", "These further numbers aren't settled. A state at a charge of 0 isn't counted, since some of the charge is in a band. If it is counted, then by HSE06's own states, at +1, 0 and −1, (+1/0) lies 0.59 eV inside the conduction band. The energy of so spread an electron depends on the cell. At its one k-point, the perfect crystal's lowest empty level lies 0.95 eV above the conduction-band bottom, and the electron gains up to 0.14 eV by exchange with itself."], "on_the_method": {"known_error": "Twenty donors' levels were 0.13 eV from measured ones on average, but the eight deeper than 0.1 eV were 0.3 off and the worst 1.2."}}, "run_times": {"this_property": ["Our DFT code, r²SCAN single point (8 atoms, 60 k-points): 7 s on 4 vCPUs (AMD EPYC 9R45).", "Our DFT code, HSE06 single point with band energies (8 atoms, 100 k-points, bands at 3 k-points): 95 s on 16 vCPUs (AMD EPYC).", "Our DFT code, r²SCAN single point with band energies (8 atoms, 128 k-points, bands at 4 k-points): 14 s on 4 vCPUs (AMD EPYC).", "Our DFT code, r²SCAN DFPT Γ-point phonons, permittivity and Born charges with their ground state (8 atoms, 128 k-points, further k-points of its own for the field's response): 3.9 min on 16 vCPUs (Intel Xeon).", "pydefect, finite-size charge corrections, 15 runs: 2 to 3 s each on 4 vCPUs, summing to 36 s.", "Its runs, timed or not, include those on the perfect crystal, and the semilocal search for the defect's structures."]}}